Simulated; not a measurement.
{"formula": "Ba2TiGe2O8", "space_group": "P4bm", "property": "the electronic and static permittivities, Born charges and optical vibrations at Γ", "method": {"name": "the dielectric response, starting from the crystal as relaxed in r²SCAN", "program": "our DFT code", "run_in": "r²SCAN", "as_run": ["Our DFT code calculated the response to a field and the vibrations at Γ by perturbation theory in r²SCAN, for the relaxed crystal."], "by_quantity": ["birefringence: r²SCAN, of the electrons alone, at long wavelengths; in size", "refractive index: r²SCAN, of the electrons alone, at long wavelengths"], "in_general": "Perturbation theory gives the electronic permittivity and, except in most magnets, the Born charges. Where it can't take the ground state's functional, another stands in. Harmonic vibrations give the ions' part. Against measurements, r²SCAN's electronic permittivity was typically 5% off (HSE06's 2%), at worst 31% high or 66% low, and the top frequency 3%. Across 120 crystals, r²SCAN's static permittivity was typically 4% off below 20, and 21% above. Our DFT code gives the electrons' response and force constants. A repeat uses VASP. Our own scripts take slopes where runs give only forces or Berry phases, impose symmetry and sum rules, find the modes, and apply Gonze and Lee's formulas."}, "notes": ["Our DFT code calculated the response to a field and the vibrations at Γ by perturbation theory in r²SCAN, for the relaxed crystal."], "values": {"electronic_permittivity": 3.28, "static_permittivity": 21.2, "refractive_index": 1.811, "birefringence": 0.034, "lowest_optical_vibration_at_Γ_in_cm⁻¹": 34, "highest_vibration_at_Γ_without_the_longitudinal_shift_in_cm⁻¹": 900, "highest_vibration_at_Γ_with_the_longitudinal_shift_in_cm⁻¹": 935}, "structure": {"cell": {"a": 8.762, "c": 5.365}, "sites": [["Ba", "4c", 0.172, 0.672, 0], ["Ti", "2a", 0, 0, 0.4425], ["Ge", "4c", 0.3681, 0.8681, 0.4784], ["O", "2a", 0, 0, 0.7568], ["O", "2b", 0.5, 0, 0.3414], ["O", "4c", 0.3729, 0.8729, 0.7972], ["O", "8d", 0.0806, 0.1985, 0.3296]], "relaxed_in": "r²SCAN", "starting_structure": "a measured one from the Crystallography Open Database"}, "notes_on_the_results": {"notes": ["Electronic permittivity ε∞, with the ions held: 3.32 in the plane of a and b and 3.20 along c, with a mean of 3.28. Well below the gap and above the vibrations, the mean gives a refractive index of 1.811, and the birefringence is 0.034, with the lower index for a field along c.", "Born charges in e, as means over directions, with their range over an element's sites: Ba +2.73, Ti +3.98, Ge +3.20, O −2.15 to −1.53.", "Static permittivity, with the ions free and the cell held: 27.7 in the plane of a and b and 8.42 along c, with a mean of 21.2. Of the 18.0 that the ions add to the mean, 11.9 comes from the vibration at 35 cm⁻¹ (kinetic energy 59% Ba, 27% O and 10% Ge) and 1.59 from that at 292 cm⁻¹ (77% O and 16% Ge). The polar vibrations' mean frequency, weighted by what each adds and taken over inverse squares, is 42 cm⁻¹.", "Optical vibrations at Γ, without the longitudinal shift, run from 34 to 900 cm⁻¹, and number 75. The lowest one's kinetic energy is 100% Ba, and the highest one's 86% O and 10% Ti. With the field that a long polar wave brings, the highest frequency in any direction is 935 cm⁻¹, and that vibration's kinetic energy is 77% O and 17% Ti."]}, "run_times": {"this_calculation": ["Our DFT code, r²SCAN DFPT Γ-point phonons, permittivity and Born charges with their ground state (26 atoms, 24 k-points): 15 min on 16 vCPUs (Intel Xeon)."]}}